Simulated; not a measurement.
{"formula": "Rb2SnBr2Cl2", "space_group": "I4/mmm", "property": "spin–orbit splittings at the band edges", "method": {"name": "r²SCAN with spin–orbit coupling", "program": "dft", "known_error": "In our tests on 11 semiconductors with no atom heavier than tellurium, r²SCAN's split-off energies were typically 5% under the measured ones (in Carrier and Wei, arXiv:cond-mat/0403409), while its gaps are usually too narrow, and its spin splittings have had only one test against measurement (Sakano et al., arXiv:1205.3005)."}, "notes": ["The bands, and so the gap, were made self-consistent with spin–orbit coupling, with no atom moved.", "The crystal has an inversion, which with time reversal keeps every level twofold, so no band's spins are split.", "Coordinates of k are in the reciprocal axes of the conventional cell.", "The remaining notes are on the crystal's structure and ground state.", "The gap of a halide in r²SCAN+rVV10 is typically 25 to 35% too narrow, by our tests.", "With spin–orbit coupling a gap in r²SCAN+rVV10 is usually too narrow, so it needn't be nearer the real one than the gap without."], "values": {"r²SCAN_gap_without_the_coupling_eV": 1.56, "r²SCAN_gap_with_the_coupling_eV": 1.38, "valence_top_at": "zone-boundary point k = (0.5, 0.5, 0)", "conduction_bottom_at": "zone-boundary point k = (0.5, 0.5, 0)", "valence_spin_splitting_meV": 0, "valence_spin_splitting_coefficient_α_eV_Å": 0, "conduction_spin_splitting_meV": 0, "conduction_spin_splitting_coefficient_α_eV_Å": 0}, "structure": {"cell": {"a": 5.456, "c": 17.214}, "sites": [["Rb", "4e", 0, 0, 0.3653], ["Sn", "2a", 0, 0, 0], ["Br", "4e", 0, 0, 0.1705], ["Cl", "4c", 0, 0.5, 0]], "relaxed_in": "r²SCAN+rVV10", "starting_structure": "a calculated one from the Open Quantum Materials Database"}, "ground_state": {"method": "r²SCAN+rVV10", "program": "dft", "energy_above_hull_meV_per_atom": 54, "magnetic_order": "none"}, "notes_on_the_results": {"notes": ["Without the coupling, neither edge is a threefold level that lies clear of the other bands, so no split-off energy is given."]}, "run_times": {"this_property": ["r²SCAN single point, 2 runs (7 atoms): 10 s (36 k-points) and 13 s (147 k-points) on 4 vCPUs (Intel Xeon).", "r²SCAN single point with band energies, 2 runs (7 atoms, 36 k-points): 9 s (bands at 16 k-points) and 13 s (bands at 51 k-points) on 4 vCPUs (Intel Xeon).", "r²SCAN+SOC single point with band energies (7 atoms, 36 k-points, with a search for the band edges over many further k-points): 10 s on 16 vCPUs (Intel Xeon).", "Together these used 5.7 vCPU-minutes."]}}